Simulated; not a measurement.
{"material": "amorphous HfSiO₄", "defect": "W in place of Hf", "method": "These results are calculated by density functional theory, in the hybrid HSE06 unless a key names another functional. The film is modelled by 6 periodic cells, with no surface, which were chosen from 8 for a low energy, a wide gap and few dangling bonds. First the learned potential PET-MAD-S 1.6 quenched them from the melt at about 70 K/ps, with springs to keep hot anions from pairing. r²SCAN then aged each by keeping whichever of over 100 local disturbances lowered it, and r²SCAN+rVV10 relaxed it to zero stress. Plain r²SCAN then relaxed its atoms once more. Each site is a random Hf atom of a cell. The film only relaxes about the defect, and isn't melted or annealed with it, so an impurity that was there during growth may be bonded otherwise. Our plane-wave PAW DFT code relaxed each charge at fixed volume and spin, first in r²SCAN (500 eV) from distorted starts and from the neighbouring charges' structures, and then in HSE06 (450 eV) from the best of those, at Γ. Spin–orbit coupling and zero-point motion are left out. Charged cells have Kumagai and Oba's correction, and vertical levels that of Gake et al., both in our own code, with the film's dielectric constants from perturbation theory in r²SCAN, at Γ in one to three of its cells.", "known_error": "In our tests, mostly on vacancies, H and main-group guests in oxides and nitrides, a site's thermodynamic level in HSE06 moved by 0.05 eV in VASP at the same structures (root mean square), by 0.2 in a cell four times as large, and by 0.2 with 60% more starts, which moved a mean of six sites by 0.1. Most hardly moved, and a few by 1 eV or more. Those starts moved HSE06's vertical levels by 0.4 eV, and formation energies in both HSE06 and r²SCAN by 0.2, apart from two sites in Si₃N₄. Where we compared them, HSE06's gaps of such cells lay from about 1.5 eV under measured ones (SiO₂ and AlN) to about 1 over (Nb₂O₅), so whether a level near an edge is in a real film's gap isn't settled.", "check_against_measurements": "In HSE06, eleven vertical levels in amorphous oxides were 0.9 eV from measured absorption, photoemission and detrapping energies (root mean square), which misses our bar of 0.6, though an absorption also has the attraction that these leave out. The error in a change was 1.2 eV, against 2.1 for predicting none. HSE06's thermodynamic levels in two silicate glasses failed against redox potentials in melts: under 80% of pairs were in order, and changes were worse than predicting none. A melt compensates each charge and these cells don't, and the errors follow the defect's charge, by about 1 eV for each unit.", "definitions": "A level is the Fermi level at which two relaxed charges are equal in energy, whatever barrier lies between them. A vertical level keeps the atoms of its first charge, and has no attraction between electron and hole. Each method's edges are its own highest filled and lowest empty levels of the same cell with nothing added. They can be tail states, and they and the film's own traps can lie on the miscoordinated atoms that a fast quench leaves. U is the level at which a charge gains an electron less that at which it loses one. It is given only at sites where every carrier is on or beside the defect, and the spin on the W changes in both steps with no bond between anions made or broken, so its mean needn't be the difference of the mean levels. A carrier counts as spread if under about half of it lies in a sphere of 15 atoms' volume. So small a cell can't hold a shallow, hydrogen-like state. A state with no unpaired electron is spin-restricted. Each method has its own state of each charge, which is the lowest that it found, except that one with a spread carrier has to be 0.7 eV lower to count, and one with a carrier trapped elsewhere 0.5 eV. Charges that weren't tried can be lower, as the film itself can trap further carriers. A bond is any contact within 0.45 Å of the covalent radii's sum that no third atom bridges at over 80°. Formation energies have the Fermi level at the method's own valence edge, and exchange atoms with bcc W and hcp Hf. They leave out what the glass itself gained, where undoing the defect shows a gain. If the W held all the change, its formal valence would be the charge plus 4. An atom's spin or share is that in its Voronoi cell.", "charges_tried": ["+2", "+1", "0", "−1"], "site": "3 of 6", "place_angstrom": [1.2, 1.51, 1.29], "bonds_of_the_Hf_that_was_there_in_r2scan": "O at 1.92, O at 1.93, O at 1.94, O at 1.99, O at 2.68 Å", "the_host_cells_atoms_by_number_of_bonds_in_r2scan": {"Hf": {"5": 3, "6": 9, "7": 6}, "O": {"2": 35, "3": 35, "4": 2}, "Si": {"4": 18}}, "structure_before_relaxing_made_from_the_r2scan_host": {"lattice_angstrom": [[11.518, -0.113, 0.34], [-0.113, 11.461, 0.199], [0.34, 0.199, 11.289]], "positions_angstrom": {"Hf1": [7.66, 9.2, 2.18], "Hf2": [6.88, 6.23, 3.73], "Hf3": [9.66, 10.24, 7.6], "Hf4": [7.88, 3.55, 4.8], "Hf5": [10.28, 5.76, 9.98], "Hf6": [1.87, 8.16, 2.47], "Hf7": [10.61, 1.58, 5.61], "Hf8": [9.3, 8.92, 10.45], "Hf9": [7.27, 6.75, 11.38], "Hf10": [7.3, 0.22, 5.04], "Hf11": [2.53, 3.62, 5.85], "Hf12": [2.42, 6.29, 8.42], "Hf13": [11.29, 7.45, 7.28], "Hf14": [5.84, 5.38, 6.86], "Hf15": [1.48, 0.86, 7.5], "Hf16": [9.59, 0.59, 2.69], "Hf17": [4.98, 1.98, 6.75], "O18": [6.54, 9.59, 6.0], "O19": [5.34, 0.03, 6.17], "O20": [5.98, 5.49, 8.83], "O21": [7.21, 1.67, 10.68], "O22": [5.86, 9.75, 2.57], "O23": [10.62, 7.07, 11.47], "O24": [10.53, 7.1, 2.91], "O25": [0.44, 6.56, 8.76], "O26": [6.72, 6.99, 5.91], "O27": [11.37, 9.42, 6.47], "O28": [9.76, 3.47, 5.84], "O29": [6.53, 2.09, 5.36], "O30": [7.47, 4.14, 2.76], "O31": [2.27, 10.68, 8.38], "O32": [4.5, 3.94, 6.6], "O33": [4.78, 9.69, 8.24], "O34": [9.92, 5.5, 7.9], "O35": [4.1, 11.14, 3.84], "O36": [10.92, 6.75, 5.5], "O37": [9.6, 9.0, 1.24], "O38": [0.94, 3.48, 1.36], "O39": [8.79, 10.44, 9.35], "O40": [4.07, 6.64, 6.83], "O41": [8.59, 7.06, 9.86], "O42": [3.47, 5.2, 9.66], "O43": [3.64, 10.18, 10.57], "O44": [4.86, 0.98, 9.79], "O45": [3.94, 9.11, 5.83], "O46": [4.98, 6.28, 3.23], "O47": [0.95, 9.36, 3.75], "O48": [2.9, 8.11, 9.14], "O49": [2.88, 7.24, 4.4], "O50": [5.47, 6.03, 11.29], "O51": [6.28, 4.71, 4.91], "O52": [9.72, 2.86, 8.24], "O53": [4.51, 0.02, 1.01], "O54": [0.67, 8.42, 0.95], "O55": [7.76, 8.18, 4.07], "O56": [0.88, 2.35, 5.79], "O57": [3.36, 9.27, 2.07], "O58": [7.47, 6.99, 1.95], "O59": [11.11, 0.34, 1.5], "O60": [1.78, 7.71, 6.72], "O61": [3.01, 4.6, 4.2], "O62": [3.63, 1.87, 4.95], "O63": [3.06, 2.02, 7.4], "O64": [8.87, 5.54, 4.36], "O65": [5.37, 3.51, 10.48], "O66": [1.83, 4.95, 7.04], "O67": [8.08, 4.77, 0.2], "O68": [8.18, 10.69, 3.71], "O69": [2.5, 6.3, 2.16], "O70": [0.56, 1.94, 8.87], "O71": [9.82, 1.42, 10.4], "O72": [8.67, 0.18, 6.36], "O73": [10.49, 8.63, 8.75], "O74": [10.81, 3.91, 10.33], "O75": [2.63, 1.03, 11.13], "O76": [8.84, 8.62, 6.59], "O77": [10.95, 2.26, 3.45], "O78": [10.83, 11.32, 4.65], "O79": [7.52, 8.84, 11.43], "O80": [8.19, 11.25, 1.25], "O81": [11.07, 0.33, 7.19], "O82": [8.67, 1.66, 4.22], "O83": [1.79, 11.28, 5.4], "O84": [9.98, 4.26, 1.9], "O85": [8.54, 2.22, 1.32], "O86": [6.26, 2.34, 8.23], "O87": [11.47, 4.84, 3.86], "O88": [7.74, 4.32, 6.9], "O89": [2.12, 1.01, 2.9], "Si90": [3.19, 7.68, 5.93], "Si91": [7.57, 8.34, 5.68], "Si92": [10.4, 6.05, 4.17], "Si93": [11.27, 3.71, 2.73], "Si94": [9.3, 4.13, 7.3], "Si95": [10.69, 7.78, 1.45], "Si96": [8.47, 3.89, 1.51], "Si97": [5.95, 2.17, 9.79], "Si98": [3.33, 9.64, 9.08], "Si99": [4.42, 10.41, 2.42], "Si100": [5.05, 9.92, 6.68], "Si101": [5.02, 5.05, 10.07], "Si102": [3.41, 5.94, 3.43], "Si103": [0.46, 10.37, 4.87], "Si104": [4.0, 0.22, 10.91], "Si105": [8.57, 1.3, 11.39], "Si106": [2.99, 0.63, 4.18], "Si107": [10.66, 2.5, 9.55], "W108": [1.2, 1.51, 1.29]}}, "gap_in_hse06_ev": 6.04, "gap_in_r2scan_ev": 4.88, "levels": [{"charges": "+2/+1", "above_valence_edge_in_hse06_ev": 2.68, "below_conduction_edge_in_hse06_ev": 3.36, "above_valence_edge_in_r2scan_ev": 2.01}, {"charges": "+1/0", "above_valence_edge_in_hse06_ev": 3.95, "below_conduction_edge_in_hse06_ev": 2.09, "above_valence_edge_in_r2scan_ev": 3.07}, {"charges": "0/−1", "above_valence_edge_in_hse06_ev": 4.67, "below_conduction_edge_in_hse06_ev": 1.37, "above_valence_edge_in_r2scan_ev": 3.92}], "vertical_levels": [{"from_charge": "+2", "to_charge": "+1", "above_valence_edge_in_hse06_ev": 3.98, "below_conduction_edge_in_hse06_ev": 2.05}, {"from_charge": "+1", "to_charge": "+2", "above_valence_edge_in_hse06_ev": 1.29, "below_conduction_edge_in_hse06_ev": 4.74}, {"from_charge": "+1", "to_charge": "0", "above_valence_edge_in_hse06_ev": 5.44, "below_conduction_edge_in_hse06_ev": 0.6}, {"from_charge": "0", "to_charge": "+1", "above_valence_edge_in_hse06_ev": 2.08, "below_conduction_edge_in_hse06_ev": 3.95}, {"from_charge": "0", "to_charge": "−1", "above_valence_edge_in_hse06_ev": 6.11, "below_conduction_edge_in_hse06_ev": -0.07, "notes_on_hse06": ["Here it lies within the conduction band."]}, {"from_charge": "−1", "to_charge": "0", "above_valence_edge_in_hse06_ev": 3.08, "below_conduction_edge_in_hse06_ev": 2.96}], "u_by_charge_in_hse06_ev": {"+1": 1.28, "0": 0.72}, "states_in_hse06": [{"charge": "+2", "unpaired_electrons": 0, "lowest_of_the_charges_tried_at_fermi_levels": "below 2.68 eV", "formation_energy_in_r2scan_ev": 0.9, "correction_included_in_hse06_ev": 0.62, "bonds_of_the_added_W": "O at 1.76, O at 1.77, O at 1.79, O at 1.85, O at 2.22 Å", "unpaired_electrons_tried_in_either_method": [0], "starts": {"HSE06": 1, "r²SCAN": 8}, "largest_force_ev_per_angstrom": 0.027, "relaxed_positions_of_atoms_that_moved_over_0.15_angstrom": {"Hf7": [10.52, 1.53, 5.81], "O22": [5.92, 9.9, 2.62], "O33": [4.73, 9.83, 8.29], "O35": [3.92, 11.08, 3.8], "O38": [0.98, 3.39, 1.22], "O43": [3.43, 10.32, 10.59], "O44": [4.65, 1.16, 9.9], "O52": [9.85, 2.78, 8.08], "O57": [3.47, 9.15, 2.02], "O59": [11.29, 0.35, 1.49], "O75": [2.57, 1.18, 11.45], "O77": [11.07, 2.21, 3.15], "O84": [10.0, 4.26, 1.73], "W108": [1.12, 1.56, 1.44]}}, {"charge": "+1", "unpaired_electrons": 1, "carriers": "on or beside the defect", "lowest_of_the_charges_tried_at_fermi_levels": "above 2.68 eV and below 3.95 eV", "formation_energy_in_r2scan_ev": 2.91, "correction_included_in_hse06_ev": 0.11, "bonds_of_the_added_W": "O at 1.80, O at 1.83, O at 1.85, O at 1.90, O at 2.31 Å", "atoms_with_most_spin": [{"atom": "W108", "spin": 0.72}], "other_minima": [{"uncorrected_energy_over_this_in_hse06_ev": 0.32, "unpaired_electrons": 1}], "unpaired_electrons_tried_in_either_method": [1], "starts": {"HSE06": 2, "r²SCAN": 13}, "largest_force_ev_per_angstrom": 0.027, "relaxed_positions_of_atoms_that_moved_over_0.15_angstrom": {"O21": [7.04, 1.54, 10.75], "O44": [4.54, 1.21, 9.97], "O59": [11.08, 0.51, 1.36], "O71": [9.67, 1.47, 10.35], "O75": [2.47, 0.86, 11.51], "O77": [11.05, 2.2, 3.35], "O86": [6.15, 2.23, 8.32], "O89": [2.2, 1.24, 2.89], "Si97": [5.83, 2.18, 9.88], "Si104": [3.89, 0.23, 11.04], "W108": [1.06, 1.51, 1.48]}}, {"charge": "0", "unpaired_electrons": 0, "carriers": "on or beside the defect", "lowest_of_the_charges_tried_at_fermi_levels": "above 3.95 eV and below 4.67 eV", "formation_energy_in_r2scan_ev": 5.98, "bonds_of_the_added_W": "O at 1.81, O at 1.86, O at 1.88, O at 1.88 Å", "other_minima": [{"uncorrected_energy_over_this_in_hse06_ev": 0.23, "unpaired_electrons": 2}], "unpaired_electrons_tried_in_either_method": [0, 2], "starts": {"HSE06": 3, "r²SCAN": 19}, "largest_force_ev_per_angstrom": 0.036, "relaxed_positions_of_atoms_that_moved_over_0.15_angstrom": {"Hf3": [9.58, 10.25, 7.48], "Hf4": [7.9, 3.3, 4.36], "Hf6": [2.08, 8.25, 2.49], "Hf7": [10.56, 1.66, 5.88], "Hf9": [7.24, 6.94, 11.34], "Hf10": [7.26, 0.06, 4.71], "Hf16": [9.74, 0.54, 2.66], "Hf17": [5.06, 1.89, 6.61], "O18": [6.65, 9.49, 6.11], "O19": [5.39, -0.06, 5.92], "O20": [5.81, 5.8, 8.84], "O21": [6.93, 1.41, 10.72], "O22": [6.15, 10.23, 3.09], "O23": [10.71, 7.17, 11.36], "O27": [11.35, 9.47, 6.32], "O28": [9.36, 3.42, 5.82], "O29": [6.71, 1.96, 5.35], "O30": [7.42, 4.27, 2.54], "O35": [3.87, 11.1, 3.86], "O38": [0.8, 3.2, 1.66], "O39": [8.64, 10.39, 9.17], "O41": [8.59, 7.25, 9.81], "O42": [3.41, 5.27, 9.78], "O43": [3.85, 10.18, 10.57], "O44": [4.3, 1.37, 10.31], "O46": [4.97, 6.14, 3.42], "O47": [1.09, 9.57, 3.65], "O51": [6.55, 4.56, 4.97], "O52": [9.94, 2.74, 7.97], "O53": [4.64, -0.11, 1.12], "O57": [3.84, 9.04, 2.23], "O58": [7.35, 7.09, 1.95], "O59": [10.93, 0.95, 1.04], "O65": [5.52, 3.66, 10.35], "O66": [1.88, 4.87, 7.19], "O67": [8.14, 5.05, 0.07], "O68": [8.67, 10.43, 3.66], "O71": [9.53, 1.43, 10.14], "O72": [8.77, 0.2, 6.01], "O73": [10.56, 8.8, 8.69], "O74": [10.62, 3.9, 10.18], "O75": [2.4, 0.26, 11.77], "O76": [8.94, 8.46, 6.58], "O77": [10.29, 2.45, 3.65], "O78": [10.93, 11.54, 4.69], "O79": [7.58, 9.0, 11.48], "O82": [8.05, 1.41, 3.43], "O84": [9.96, 4.25, 1.75], "O85": [8.31, 2.45, 0.93], "O86": [5.91, 1.87, 8.36], "O88": [7.54, 4.19, 7.51], "O89": [2.12, 1.28, 2.91], "Si93": [11.04, 3.65, 2.79], "Si94": [9.12, 4.05, 7.35], "Si96": [8.43, 4.01, 1.28], "Si97": [5.69, 2.11, 9.93], "Si99": [4.59, 10.4, 2.61], "Si104": [3.93, 0.09, 11.18], "Si105": [8.41, 1.33, 11.31], "W108": [1.07, 1.36, 1.36]}}, {"charge": "−1", "unpaired_electrons": 1, "carriers": "on or beside the defect", "lowest_of_the_charges_tried_at_fermi_levels": "above 4.67 eV", "formation_energy_in_r2scan_ev": 9.9, "correction_included_in_hse06_ev": 0.26, "bonds_of_the_added_W": "O at 1.69, O at 1.92, O at 1.93, O at 2.03, Si at 2.59 Å", "atoms_with_most_spin": [{"atom": "W108", "spin": 0.77}], "other_minima": [{"uncorrected_energy_over_this_in_hse06_ev": 0.18, "unpaired_electrons": 1}, {"uncorrected_energy_over_this_in_hse06_ev": 0.89, "unpaired_electrons": 3}], "unpaired_electrons_tried_in_either_method": [1, 3], "starts": {"HSE06": 3, "r²SCAN": 28}, "largest_force_ev_per_angstrom": 0.016, "relaxed_positions_of_atoms_that_moved_over_0.15_angstrom": {"Hf3": [9.55, 10.27, 7.47], "Hf4": [7.89, 3.24, 4.35], "Hf6": [2.05, 8.28, 2.47], "Hf7": [10.52, 1.67, 5.85], "Hf9": [7.26, 6.9, 11.36], "Hf10": [7.18, 0.04, 4.71], "Hf13": [11.26, 7.58, 7.16], "Hf14": [5.92, 5.29, 6.95], "Hf17": [5.04, 1.91, 6.63], "O18": [6.63, 9.48, 6.17], "O19": [5.35, -0.07, 5.93], "O20": [5.83, 5.86, 8.84], "O21": [6.96, 1.51, 10.72], "O22": [6.1, 10.21, 3.14], "O23": [10.71, 7.16, 11.35], "O25": [0.34, 6.62, 8.59], "O26": [6.79, 6.85, 5.96], "O27": [11.32, 9.5, 6.27], "O28": [9.3, 3.41, 5.87], "O29": [6.71, 1.95, 5.43], "O30": [7.44, 4.25, 2.54], "O34": [9.73, 5.38, 7.9], "O35": [3.82, 11.23, 3.75], "O38": [1.78, 3.06, 0.26], "O39": [8.61, 10.39, 9.18], "O41": [8.6, 7.24, 9.82], "O42": [3.42, 5.34, 9.74], "O44": [4.31, 1.39, 10.33], "O46": [4.98, 6.15, 3.42], "O47": [1.07, 9.57, 3.64], "O51": [6.56, 4.54, 4.99], "O52": [9.87, 2.7, 8.01], "O53": [4.76, -0.18, 1.04], "O56": [0.81, 2.43, 5.9], "O57": [3.81, 9.06, 2.25], "O59": [11.06, 0.83, 1.41], "O65": [5.51, 3.69, 10.3], "O67": [8.17, 5.01, 0.09], "O68": [8.61, 10.43, 3.67], "O71": [9.58, 1.39, 10.2], "O72": [8.75, 0.2, 5.97], "O73": [10.54, 8.83, 8.68], "O74": [10.63, 3.89, 10.18], "O75": [2.48, 0.4, 11.99], "O76": [8.94, 8.46, 6.57], "O77": [10.04, 2.43, 3.72], "O78": [10.93, 11.59, 4.62], "O82": [7.8, 1.39, 3.37], "O83": [1.76, 11.43, 5.4], "O85": [8.41, 2.41, 1.0], "O86": [5.9, 1.84, 8.37], "O87": [11.41, 4.69, 3.85], "O88": [7.47, 4.15, 7.56], "O89": [2.0, 1.56, 3.04], "Si93": [11.11, 3.47, 2.8], "Si94": [9.05, 4.01, 7.39], "Si96": [8.49, 3.99, 1.31], "Si97": [5.68, 2.13, 9.93], "Si99": [4.58, 10.43, 2.59], "Si101": [4.99, 5.22, 10.08], "Si103": [0.48, 10.53, 4.77], "Si104": [3.86, 0.15, 11.26], "Si105": [8.42, 1.33, 11.32], "Si106": [2.89, 0.83, 4.14], "W108": [1.19, 1.89, 1.32]}}]}